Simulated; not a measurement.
{"formula": "CaPa(PO4)2", "space_group": "P-1", "property": "effective masses", "method": {"name": "r²SCAN without spin–orbit coupling or phonons, as the bare bands' conductivity masses, averaged over each edge's carriers at 300 K", "program": "The DFT code and BoltzTraP2 26.3.1"}, "notes": ["A carrier's mass is the harmonic mean over directions.", "The distance to the next band is the least at one k-point, among the states within 0.1 eV of the edge.", "A density-of-states mass is that of one band with both spins which would hold as many carriers.", "The moments are held in their order, which a real crystal may have lost at 300 K. Another order, even of nearly the same energy, can halve or double a heavy mass.", "Values are capped at 50 mₑ. A heavier mass is only rough, and the interpolation's noise can make it far too light.", "In reality an actinide's 5f bands are much changed by spin–orbit coupling and by correlation, which are left out, so the figures for any edge that is made of them are only a rough guide.", "Coordinates of k are in the reciprocal axes of the conventional cell.", "The remaining notes are on the crystal's structure and ground state.", "Few compounds of Pa have been made, so a missing competing phase is likelier than usual.", "A partly filled 5f shell has several states in r²SCAN, and a calculation can end in one that is up to 0.1 eV per atom above the lowest, with another gap and another ranking of the magnetic orders.", "r²SCAN puts the filled 5f levels of protactinium too high and the empty ones too low, so the real gap may be much wider than r²SCAN's, as it was by 1.5 to 2 eV in our tests of three dioxides.", "With spin–orbit coupling a gap in r²SCAN is usually too narrow, so it needn't be nearer the real one than the gap without.", "r²SCAN can choose the wrong magnetic order, or give one to a crystal that really has none."], "caution": "Some of these results are doubtful; see the notes after them.", "values": {"electron_mass_mₑ": "over 50", "electron_masses_by_direction_mₑ": {"at 9° from [110]": "over 50", "at 13° from the normal to the ab plane": "over 50", "at 14° from [1−10]": "over 50"}, "electron_density_of_states_mass_mₑ": 14, "effective_density_of_conduction_states_at_300_K_per_cm3": 1.4e+21, "conduction_bottom_at": "zone-boundary point k = (0.5, 0, 0)", "distance_to_the_next_conduction_band_of_its_spin_eV": 0.01, "distance_to_the_conduction_bottom_of_the_other_spin_eV": 0.59, "hole_mass_mₑ": "over 50", "hole_masses_by_direction_mₑ": {"at 19° from b": 41, "at 19° from the normal to the bc plane": "over 50", "at 4° from c": "over 50"}, "hole_density_of_states_mass_mₑ": 15, "effective_density_of_valence_states_at_300_K_per_cm3": 1.4e+21, "valence_top_at": "zone-boundary point k = (0.5, 0, 0.5)", "distance_to_the_next_valence_band_of_its_spin_eV": 0.0, "distance_to_the_valence_top_of_the_other_spin_eV": "over 3"}, "structure": {"cell": {"a": 6.367, "b": 6.643, "c": 6.902, "alpha": 89.03, "beta": 88.91, "gamma": 76.41}, "sites": [["Ca", "2i", 0.0862, 0.2137, 0.1486], ["Pa", "2i", 0.3871, 0.2781, 0.668], ["P", "2i", 0.1175, 0.6957, 0.3393], ["P", "2i", 0.3909, 0.8031, 0.8328], ["O", "2i", -0.0036, 0.3899, 0.8239], ["O", "2i", 0.0599, 0.2396, 0.5043], ["O", "2i", 0.1986, 0.9822, 0.8791], ["O", "2i", 0.2304, 0.8668, 0.2765], ["O", "2i", 0.3001, 0.6135, 0.7969], ["O", "2i", 0.3143, 0.5281, 0.4117], ["O", "2i", 0.4351, 0.2431, 0.0108], ["O", "2i", 0.4995, 0.8772, 0.6493]], "relaxed_in": "r²SCAN", "starting_structure": "a guess, made by putting other elements into another crystal's structure, and relaxing or resizing it with learned potentials"}, "ground_state": {"method": "r²SCAN", "program": "dft", "energy_above_hull_meV_per_atom": 0, "magnetic_order": "ferromagnetic", "kind_of_order_is_decided_in_this_method": false}, "notes_on_the_results": {"notes": ["Electrons, whose edge lies at the zone-boundary point k = (0.5, 0, 0): 53 mₑ at 9° from [110], 68 at 13° from the normal to the ab plane and 79 at 14° from [1−10], with a harmonic mean of 65. Their density-of-states mass, that of one band with both spins which would hold as many carriers as all their valleys do, is 14.3 mₑ. At the edge's own wavevector, the next band of its spin lies 0.13 eV higher. Among the states within 0.1 eV of the edge, that vertical distance falls to about 0.01 eV. The other spin's edge lies about 0.59 eV higher.", "The valence band comes within 0.02 eV of its top at the zone-boundary point k = (0.5, 0, 0) too.", "Holes, whose edge lies at the zone-boundary point k = (0.5, 0, 0.5): 41.4 mₑ at 19° from b, 59 at 19° from the normal to the bc plane and 120 at 4° from c, with a harmonic mean of 61. Their band comes within 0.02 eV of that edge at the zone-boundary point k = (0.5, 0, 0), where the gap counts as direct. Their density-of-states mass, that of one band with both spins which would hold as many carriers as all their valleys do, is 14.6 mₑ. At the edge's own wavevector, the next band of its spin lies 0.07 eV lower. Among the states within 0.1 eV of the edge, that vertical distance falls to zero. The other spin's edge lies about 3.09 eV lower.", "HSE06 puts the conduction bottom at zone-boundary point k = (0.5, 0, 0.5), so the electrons' masses may differ from these.", "The gap of these bands, 0.86 eV, is well under HSE06's, 3.11, so their edges may be other states than the real ones, or have other shapes.", "The remaining notes are on the crystal's structure and ground state.", "The ground state's moments on protactinium are the spins alone, without the orbital moments that spin–orbit coupling brings. The real moments on protactinium, and their order, may be quite different, or they may vanish.", "The magnetic order is undecided, since the lowest states are too close to rank with confidence.", "The gap depends on the order: in r²SCAN and on the same k-points, another state, with opposed spins and no net moment, has a gap that is 0.10 eV wider."], "on_the_method": {"known_error": "We have no test on magnets or on bands as narrow as its electrons' and holes', whose masses depend strongly on the functional, and whose real carriers often hop as small polarons."}}, "run_times": {"this_property": ["r²SCAN single point with band energies, 4 runs (24 atoms, 144 k-points, spin-polarised): from 79 s (bands at 320 k-points) to 95 s (bands at 40 k-points) on 16 vCPUs (Intel Xeon), summing to 6.0 min.", "BoltzTraP2, band interpolation and Boltzmann transport (24 atoms, 8 bands, 91 irreducible k-points): 3 s on 4 vCPUs (AMD EPYC).", "Together these used 95 vCPU-minutes."]}}